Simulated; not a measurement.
{"formula": "InGeTe3", "space_group": "P2_1/m", "property": "orbital make-up of the electronic states", "method": {"name": "r²SCAN+rVV10, with Löwdin's projections of the states", "program": "our DFT code", "known_error": "In our tests on 61 crystals, our DFT code and VASP agreed within 0.05 eV on a centre and 1 point on a share nine times in ten, but another choice of orbitals often changes a share by 10 to 60% of itself, and typically moves a centre by 0.1 eV, or by 0.3 for an early metal's d and 0.7 for a metal's p."}, "notes": ["Our DFT code projects the states on free atoms' orbitals, made orthogonal by Löwdin's method, and our own script averages over energy, so counts and shares are approximate.", "A shell's centre is the mean energy of the middle 80% of its filled states, over all its element's atoms, and its marks are the means around their 10% and 90% points. Its count includes its share of the bonds, so a formally empty shell has one too.", "Energies are from the Fermi level, and states are counted down to −17 eV. A shell may have gaps between its marks, so its centre is a mean and needn't be a level. Weight in a distant band can pull a mark far out, and the centre too.", "Densities of states are of both spins, and are converged to about 5%, except beside narrow peaks and in dips. Those at the Fermi level are averaged over about 0.1 eV, so beside a steep edge they take in its tail.", "The rest of the states lies in shells that aren't named, such as most elements' outer s, or in no orbital, as between the atoms.", "These states are calculated without spin–orbit coupling, which would split In 5p and Te 5p."], "structure": {"cell": {"a": 5.653, "b": 4.275, "c": 12.799, "beta": 93.37}, "sites": [["In", "2e", 0.0258, 0.25, 0.3803], ["Ge", "2e", 0.7533, 0.25, 0.9431], ["Te", "2e", 0.2368, 0.25, 0.907], ["Te", "2e", 0.2875, 0.25, 0.5827], ["Te", "2e", 0.3155, 0.25, 0.2147]], "relaxed_in": "r²SCAN+rVV10", "starting_structure": "a calculated one from the Alexandria database"}, "values": {"filled_shells": {"In 5s": {"electrons_per_atom": 1.2, "centre_eV": -5.91, "lower_mark_eV": -11.2, "upper_mark_eV": -3.0}, "In 5p": {"electrons_per_atom": 1.7, "centre_eV": null, "lower_mark_eV": null, "upper_mark_eV": -1.3}, "Ge 4s": {"electrons_per_atom": 1.7, "centre_eV": -7.83, "lower_mark_eV": -12.1, "upper_mark_eV": -1.9}, "Ge 4p": {"electrons_per_atom": 2.3, "centre_eV": null, "lower_mark_eV": null, "upper_mark_eV": -1.3}, "Te 5s": {"electrons_per_atom": 1.8, "centre_eV": -10.9, "lower_mark_eV": -12.3, "upper_mark_eV": -6.1}, "Te 5p": {"electrons_per_atom": 4.2, "centre_eV": -2.46, "lower_mark_eV": -5.7, "upper_mark_eV": -0.6}}, "states_at_the_fermi_level_per_eV_per_atom": 0.3, "mean_states_per_eV_per_atom_in_ranges_from_the_fermi_level": {"−1.5 to 0 eV": 0.63, "−0.3 to 0 eV": 0.47, "0 to 0.3 eV": 0.25, "0 to 1.5 eV": 0.18}, "shares_at_the_fermi_level_percent": {"Te 5p": 72, "Ge 4s": 12, "Ge 4p": 7, "In 5p": 3, "Te 5s": 2, "In 5s": 2, "the rest": 2}, "states_at_the_fermi_level_per_eV_per_atom_of_its_element": {"In 5s": 0.026, "In 5p": 0.051, "Ge 4s": 0.18, "Ge 4p": 0.1, "Te 5s": 0.009, "Te 5p": 0.36}}, "ground_state": {"method": "r²SCAN+rVV10", "program": "our DFT code", "energy_above_hull_meV_per_atom": 109, "magnetic_order": "none"}, "notes_on_the_results": {"notes": ["Part of In 5p lies far down, among the s bands, which pull its lower mark down to −11.4 eV, and can pull its centre too, which comes out at −4.70 eV, so neither is given as a value.", "Part of Ge 4p lies far down, among the s bands, which pull its lower mark down to −11.3 eV, and can pull its centre too, which comes out at −4.10 eV, so neither is given as a value.", "Within 1.5 eV of the Fermi level the density of states, per eV and atom and averaged over about 0.1 eV, is highest (0.95) at −1.05 eV. Within 1.5 eV of the Fermi level it is lowest (0.013) at +0.90 eV.", "The remaining notes are on the crystal's structure and ground state.", "The crystal lies 109 meV per atom above another structure of this formula, one built by analogy with a form of InSiTe₃, in space group P-31m."]}, "run_times": {"this_property": ["Our DFT code, r²SCAN+rVV10 single point with density of states (10 atoms, 168 k-points, 1,080-point k-mesh for the density of states): 47 s on 16 vCPUs (AMD EPYC)."]}}